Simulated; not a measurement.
{"formula": "Mo2Ru6B", "space_group": "Fm-3m", "property": "orbital make-up of the electronic states", "method": {"name": "r²SCAN, with Löwdin's projections of the states", "program": "our DFT code", "known_error": "In our tests on 61 crystals, our DFT code and VASP agreed within 0.05 eV on a centre and 1 point on a share nine times in ten, but another choice of orbitals often changes a share by 10 to 60% of itself, and typically moves a centre by 0.1 eV, or by 0.3 for an early metal's d and 0.7 for a metal's p."}, "notes": ["Our DFT code projects the states on free atoms' orbitals, made orthogonal by Löwdin's method, and our own script averages over energy, so counts and shares are approximate.", "A shell's centre is the mean energy of the middle 80% of its filled states, over all its element's atoms, and its marks are the means around their 10% and 90% points. Its count includes its share of the bonds, so a formally empty shell has one too.", "Energies are from the Fermi level, and states are counted down to −12 eV, or −17 for Mo 4d and B 2p. A shell may have gaps between its marks, so its centre is a mean and needn't be a level. Weight in a distant band can pull a mark far out, and the centre too.", "Densities of states are of both spins, and are converged to about 5%, except beside narrow peaks and in dips. Those at the Fermi level are averaged over about 0.1 eV, so beside a steep edge they take in its tail.", "The rest of the states lies in shells that aren't named, such as most elements' outer s, or in no orbital, as between the atoms. Most metals' empty p shells aren't projected on, so their neighbours' counts and shares take in part of that weight."], "values": {"filled_shells": {"Mo 4d": {"electrons_per_atom": 5.0, "centre_eV": -3.02, "lower_mark_eV": -5.3, "upper_mark_eV": -1.0}, "Ru 4d": {"electrons_per_atom": 7.2, "centre_eV": -3.09, "lower_mark_eV": -5.6, "upper_mark_eV": -0.8}, "B 2p": {"electrons_per_atom": 2.4, "centre_eV": -5.06, "lower_mark_eV": -6.7, "upper_mark_eV": -1.8}}, "states_at_the_fermi_level_per_eV_per_atom": 0.5, "mean_states_per_eV_per_atom_in_ranges_from_the_fermi_level": {"−1.5 to 0 eV": 0.9, "−0.3 to 0 eV": 0.66, "0 to 0.3 eV": 0.54, "0 to 1.5 eV": 0.88}, "shares_at_the_fermi_level_percent": {"Ru 4d": 69, "Mo 4d": 22, "B 2p": 2, "the rest": 7}, "states_at_the_fermi_level_per_eV_per_atom_of_its_element": {"Mo 4d": 0.5, "Ru 4d": 0.52, "B 2p": 0.076}}, "structure": {"cell": {"a": 7.822}, "sites": [["Mo", "8c", 0.25, 0.25, 0.25], ["Ru", "24e", 0.26, 0, 0], ["B", "4a", 0, 0, 0]], "relaxed_in": "r²SCAN", "starting_structure": "a calculated one from the Alexandria database"}, "ground_state": {"method": "r²SCAN", "program": "our DFT code", "energy_above_hull_meV_per_atom": 59, "magnetic_order": "none"}, "notes_on_the_results": {"notes": ["Within 1.5 eV of the Fermi level the density of states, per eV and atom and averaged over about 0.1 eV, is highest (1.43) at −0.95 eV. Within 1.5 eV of the Fermi level it is lowest (0.50) at the Fermi level."]}, "run_times": {"this_property": ["Our DFT code, r²SCAN single point with density of states (9 atoms, 8×8×8 k-mesh, 15×15×15 k-mesh for the density of states): 55 s on 4 vCPUs (Intel Xeon)."]}}